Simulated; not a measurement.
{"fragment": "Al(CH2CHCH2)Cl2", "formula": "AlC3H5Cl2", "face": "NiAl(100)", "about": "Part of a network of reactions for the thermal atomic layer deposition of NiAl on itself. The slab was cut from the crystal at rev-vdW-DF2's lattice (a = 2.881 Å), and is 8.6 Å thick, with its lowest 57% of atoms held and Al outermost. In rev-vdW-DF2 its surface energy is 26% above that of the lowest face that was tried, (110), at chemical potentials midway between those of the film's equilibria with its two neighbouring solids. In rev-vdW-DF2's tests of this slab with Cl, CO and an adatom, a finer k-mesh than the energies' moved an energy of adsorption by up to 0.02 eV (1.4%), a wider cell (where the site was the same) by 0.007 eV (0.4%), and more held layers by 0.03 eV (1.9%), where the percentages are of those energies' mean size.", "method": "Plane-wave PAW DFT. rev-vdW-DF2 made the structures and vibrations, from starts that learned potentials proposed, and r²SCAN+rVV10, optB88-vdW and RPBE are single points on those structures. optB88-vdW is close kin to rev-vdW-DF2, so their agreement shows little, and RPBE has no dispersion, so it binds large fragments too weakly. A star marks what is adsorbed. Each fragment is alone in its cell on a clean face, where a film that grows is crowded and rough. Energies are electronic, with no zero-point energy unless they say so. The slab is Al48Ni36, with its lowest 48 atoms held, in a cell of 1.00 nm² by 25 Å, with a dipole correction. Its k-mesh is 2×2 shifted for structures and 3×3 shifted for energies, which are extrapolated from a Gaussian smearing of 0.2 eV. Each energy had a search for lower electronic states. rev-vdW-DF2's also tested for a magnet, and the other methods have spin only where it found one. Free molecules and solids were relaxed in rev-vdW-DF2 too, in cells and meshes of their own, and each method has one cutoff for them and the slab. Atoms count as bonded within 1.22 times the sum of their covalent radii plus 0.1 Å, and hollows of different stacking aren't told apart. Wavenumbers are with the slab held still, so by the reduced mass the stretch of a bond to one of its atoms is too low, by up to about half where that atom is much the lighter.", "search": "The learned potential PET-MAD relaxed 112 starts, which were made by docking it at random sites. It then tried 96 changes to the lowest. Another learned potential relaxed 144 more starts. DFT relaxed 5 of the proposed structures.", "known_errors": ["Against 9 binding energies of H, O and small molecules on Ru, Rh and Ir, derived from measurements, the mean absolute error was 0.33 eV (29% of the mean size) in rev-vdW-DF2, 0.49 (43%) in r²SCAN+rVV10, 0.33 (29%) in optB88-vdW and 0.29 (25%) in RPBE. In rev-vdW-DF2, all of them were too strong. RPBE's error is mostly that of NH₃ and two alkanes, which it binds too weakly or not at all. In rev-vdW-DF2, 7 differences between them of over 0.2 eV (0.61 on average) were 25% off, and 100% had the right sign. So rev-vdW-DF2 missed our pass mark (0.2 eV and 25%, with differences under 50% off and 85% right in sign). Trends between faces are barely tested. No measured case had a halogen, a precursor or a large ligand, or was on Mo or a compound.", "In all 26 whole reactions that were checked against tabulated enthalpies (of metal halides, carbonyls and RuO₄), all four methods put the way from the gaseous precursor to the film too far uphill, by a mean 1.6 to 1.9 eV a molecule (47% to 57% of the mean size). Their spread doesn't show this error, and how it's shared among the steps is unknown.", "A random 75 early fragments were searched again, about three times as hard and from another seed. In rev-vdW-DF2 that found a state over 0.1 eV lower (3% of a mean formation energy) in 6 of them, by at most 0.8 eV. The larger ones among them had had about 50 to 65 starts on PET-MAD, where later ones have 112."], "first_starts_that_became_something_else_on_PET-MAD": {"Al(CH2CHCH2)Cl* + Cl*": 18}, "adsorption_energy_eV": {"reaction": "Al(CH2CHCH2)Cl2(g) → Al(CH2CHCH2)Cl2*", "rev-vdW-DF2": -3.3, "r²SCAN+rVV10": -3.6, "optB88-vdW": -3.32, "RPBE": -1.94, "range": "1.66 eV, 55% of their mean size (0.30 eV without RPBE)", "signs": "agree"}, "formation_energy_eV": {"reaction": "Al(solid) + 3 CH4(g) + 2 HCl(g) → Al(CH2CHCH2)Cl2* + 4.5 H2(g)", "rev-vdW-DF2": -2.05, "r²SCAN+rVV10": -2.05, "optB88-vdW": -2.36, "RPBE": -0.29, "range": "2.07 eV, 123% of their mean size (0.31 eV without RPBE)", "signs": "agree"}, "desorption": {"about": "Whole, by detailed balance with an ideal gas, assuming that every collision sticks with no barrier, on 15 sites a nm². It may react sooner. The adsorbate's atoms vibrate harmonically on a rigid slab, with imaginary modes and those under 50 cm⁻¹ raised to that, which understates the entropy of what is loosely bound.", "°C": [200, 300, 400], "rev-vdW-DF2_zero_point_change_on_adsorbing_eV": -0.02, "free_energy_of_adsorption_at_10_Pa_eV": {"rev-vdW-DF2": [-1.79, -1.47, -1.16], "r²SCAN+rVV10": [-2.09, -1.77, -1.46], "optB88-vdW": [-1.82, -1.5, -1.19], "RPBE": [-0.43, -0.11, 0.2]}, "log10_rate_constant_per_s": {"rev-vdW-DF2": [-15.2, -9.2, -4.9], "r²SCAN+rVV10": [-18.4, -11.8, -7.2], "optB88-vdW": [-15.5, -9.4, -5.1], "RPBE": [-0.7, 2.8, 5.3], "range": [17.7, 14.6, 12.5], "range_without_RPBE": [3.2, 2.6, 2.3]}}, "in_rev-vdW-DF2": {"bonded": "Al to 2 Al; C to 1 Al (×3); Cl to 1 Al", "bonds_to_the_slab_Å": {"Al1–Al(s)": [2.59, 2.75], "C2–Al(s)": [2.03], "C5–Al(s)": [2.17], "C7–Al(s)": [2.03], "Cl10–Al(s)": [2.36]}, "own_bonds_Å": {"Al1–C5": 2.27, "C2–C5": 1.55, "Al1–H6": 2.01, "C5–C7": 1.56, "Al1–Cl10": 2.37, "Al1–Cl11": 2.14}, "bader_charge_e": -2.62, "bader_charges_e": {"Al1": 1.22, "C2": -0.64, "C5": -0.8, "C7": -0.64, "Cl10": -0.88, "Cl11": -0.81}, "work_function_eV": {"clean": 4.22, "with_it": 4.72}, "largest_move_of_a_slab_atom_Å": 0.15, "wavenumbers_cm-1": "48 68 85 111 137 146 185 202 222 246 295 371 399 457 492 499 579 609 803 953 1001 1043 1078 1155 1165 1237 1362 1380 2733 2887 2889 2931 2943", "poses_and_their_eV_above_it_on_the_structures_mesh": [["Al to 2 Al; C to 1 Al (×3); Cl to 1 Al", 0.0], ["Al to 1 Al; C to 1 Al (×2); Cl to 1 Al", 0.04], ["Al to 2 Al; C to 1 Al (×3); Cl to 1 Al", 0.07], ["Al to 1 Al; C to 1 Al (×2); Cl to 1 Al (×2)", 0.08], ["Al to 2 Al; C to 1 Al (×2); Cl to 1 Al (×2)", 0.13]], "structure_Å": "Al1 0.00 0.00 2.19; C2 3.14 -0.09 1.98; H3 4.01 0.26 2.58; H4 2.77 -1.00 2.48; C5 2.03 0.99 2.01; H6 1.57 0.94 3.03; C7 2.53 2.47 1.97; H8 1.76 3.12 2.42; H9 3.42 2.55 2.62; Cl10 -1.12 2.09 2.31; Cl11 -0.13 -0.70 4.21; Al(s) 1.32 0.91 -0.04; Al(s) -0.31 -1.43 0.06; Al(s) 3.68 -0.61 0.10; Al(s) 2.89 3.23 0.11; Al(s) -1.07 2.52 0.00"}, "run_times": ["a search for a fragment's poses with the learned potential PET-MAD (95 atoms): 1,030 s on 16 vCPUs (Intel Xeon).", "relaxations with a learned potential, and not DFT (95 atoms): 29 s on one shared H100.", "rev-vdW-DF2 relaxation of a slab, 6 runs (84 to 95 atoms): 53 to 208 s each on 16 vCPUs (AMD EPYC, Intel Xeon).", "rev-vdW-DF2 single point on a slab, with a search for lower electronic states, 4 runs (84 to 95 atoms): 25 to 731 s each on 16 vCPUs (AMD EPYC, Intel Xeon).", "r²SCAN+rVV10 single point on a slab, with a search for lower electronic states, 2 runs (84 to 95 atoms): 214 to 270 s each on 16 vCPUs (Intel Xeon).", "optB88-vdW single point on a slab, with a search for lower electronic states, 2 runs (84 to 95 atoms): 37 to 60 s each on 16 vCPUs (AMD EPYC).", "RPBE single point on a slab, with a search for lower electronic states, 2 runs (84 to 95 atoms): 58 to 66 s each on 16 vCPUs (Intel Xeon).", "rev-vdW-DF2 force constants of an adsorbate by finite differences in the DFT code, 2 runs (95 atoms): 332 to 1,489 s each on 16 vCPUs (AMD EPYC, Intel Xeon)."]}